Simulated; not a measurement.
{"material": "amorphous SiO₂/largely crystalline HfO₂ with an oxide layer of 50% La and 50% Mo", "family": "dipole layers between amorphous silica and largely crystalline hafnia", "design": {"dopant": "La", "codopant": "Mo", "share": 50}, "added_cations_1e14_per_cm2": {"La": 3.63, "Mo": 3.63}, "method": "Learned potentials made this structure. NEP89 quenched the two films, and PET-MAD relaxed them, and then, with every mass set to 25 u, melted the middle of the stack at 5000 K, held it at 3200 K for 4.5 ps, cooled it to 1400 K in 9 ps and then to 100 K, and relaxed it. r²SCAN at 500 eV (PAW, Γ point, dipole correction) then relaxed it for up to 12 steps, towards 0.12 eV/Å. Atoms tagged 0 stayed where the potentials put them, and those tagged 2 moved as one body. The undoped stacks' and crystalline oxides' values were calculated beforehand in the DFT code, with the same PAW files. A threshold shift is the vacuum step of a blank, which is the same stack with a layer of HfO₂, less this stack's.", "check_against_measurements": "This method missed its check: for six elements, differences between mean shifts were 0.32 V off, where 0.25 was allowed and predicting no change gives 0.44. That supports a large change's direction, and not its size. The other quantities are unchecked. No measured shift was compared for Mo.", "limits": "There is no silicon channel, gate metal or fixed charge, and the layer was put at the interface by hand. The potentials have no explicit long-range electrostatics. PET-MAD's energies favour large dipoles more than r²SCAN's do, so it probably exaggerates differences between layers. The slab's free faces can set its gap. The melt's height is fixed by an assumed volume for each oxide, which the added thickness mostly repeats.", "note": "This is one small glass. Its step scatters from glass to glass by 0.6 to 1.2 V, depending on the layer, so only the mean of many is a prediction. A state's shares are as the DFT code divides it among the atoms, and another division would give other shares.", "zero_of_the_shifts": "The blank only adds HfO₂ to HfO₂, which should shift nothing, yet its vacuum step lies 0.26 ± 0.05 V from that of the stack with no layer, for an unknown cause. So the zero of these shifts is unsure by about that much, and those from the blank were mostly more negative than the measured ones.", "threshold_shift_of_all_cells_V": {"mean": -0.446, "standard_error": 0.066, "cells": 127, "mean_from_the_stack_with_no_layer": -0.179}, "r2SCAN": {"vacuum_step_hafnia_less_silica_eV": -0.476, "slab_gap_eV": 2.544, "highest_filled_state_shares": {"O": 0.95, "Si": 0.0, "Hf": 0.04, "La": 0.0, "Mo": 0.0}, "lowest_empty_state_shares": {"O": 0.39, "Si": 0.01, "Hf": 0.01, "La": 0.02, "Mo": 0.58}, "threshold_shift_V": -0.531, "largest_force_left_eV_per_angstrom": 0.534, "dopants": {"La": {"effective_coordination_number": 5.69, "oxygen_bond_angstrom": 2.446, "share_of_its_oxygens_on_Si": 0.22, "share_of_its_oxygens_on_Hf": 0.48}, "Mo": {"effective_coordination_number": 4.07, "oxygen_bond_angstrom": 1.8, "share_of_its_oxygens_on_Si": 0.12, "share_of_its_oxygens_on_Hf": 0.19}}, "Si_O_Si_bridges": 44, "oxygens_on_one_Si": 8, "O_O_bonds": 0}, "structure_from_the_learned_potentials": {"cell_angstrom": [10.5, 10.5, 30.0], "elements": "O Si O Si O O O O O O Si O Si O O O O Si O Si O O O Si O O Si O O O O Si Si Si O O Si O Si O O O O O O O Si Si Si O Si O Si Si O Si O O O O Si O Si Si O O O O O O Si O O Hf O O Hf Hf Hf Hf O Hf O O Hf O Hf Hf Hf Hf O Hf O O O Hf O O Hf Hf O O O O O O O O O O O Hf Hf O O O O O Hf O Hf Hf O Hf Hf O O O Hf O O O O O O O Hf O O O O O O O O La Mo Mo O O O O O O O O O O Mo O O O La O La O La O Mo O", "tags": "01110011101001001010010001100110000011100011000111010000011110111111101121121222211212222111122112211222212212121121222121121112222112111112121111111111111111111111111111", "positions_angstrom": [[3.092, 1.121, 7.507], [0.96, 9.142, 10.261], [5.228, 5.933, 9.812], [6.136, 8.926, 10.966], [2.183, 6.984, 5.716], [3.866, 6.94, 7.756], [0.101, 3.89, 9.222], [1.816, 10.058, 9.259], [3.418, 2.379, 11.974], [9.058, 6.115, 8.425], [3.315, 8.074, 11.944], [5.565, 9.463, 7.349], [1.804, 0.98, 8.473], [0.182, 6.087, 10.456], [3.583, 2.873, 5.693], [0.832, 9.074, 6.354], [9.466, 1.689, 10.14], [8.568, 6.41, 6.915], [1.944, 2.064, 9.682], [7.041, 9.083, 7.91], [3.903, 4.361, 7.99], [10.174, 8.435, 9.526], [1.005, 6.893, 8.028], [4.42, 4.039, 6.476], [9.868, 6.897, 6.025], [6.551, 7.45, 11.569], [7.262, 0.893, 12.65], [9.535, 0.22, 5.346], [8.294, 2.97, 7.976], [0.796, 1.769, 12.109], [4.508, 8.926, 11.167], [8.001, 0.454, 5.879], [0.483, 0.132, 6.081], [3.167, 1.306, 5.902], [6.786, 10.088, 5.141], [8.024, 4.979, 6.292], [1.136, 4.832, 10.127], [6.155, 4.857, 12.053], [7.462, 3.835, 11.916], [7.524, 7.674, 7.157], [7.779, 2.079, 5.7], [0.487, 0.898, 7.528], [6.814, 8.936, 9.493], [2.37, 7.291, 16.195], [7.997, 10.326, 7.408], [5.934, 3.531, 6.682], [3.774, 6.914, 6.112], [9.135, 3.133, 9.393], [2.012, 2.433, 11.269], [2.03, 8.113, 10.918], [7.532, 3.424, 6.624], [4.078, 6.529, 12.084], [3.947, 5.738, 8.863], [5.308, 9.598, 5.752], [4.627, 8.132, 5.4], [0.841, 7.464, 6.504], [4.285, 0.281, 5.334], [8.187, 3.95, 10.467], [6.749, 10.2, 11.701], [0.144, 9.988, 11.369], [10.024, 0.973, 11.518], [4.343, 5.45, 5.648], [10.293, 6.889, 9.119], [5.544, 6.206, 11.377], [8.524, 4.212, 13.097], [2.749, 8.421, 13.38], [1.547, 4.031, 11.473], [2.569, 5.466, 9.691], [8.881, 0.902, 12.634], [1.712, 0.873, 5.27], [2.25, 5.687, 16.116], [6.823, 2.365, 12.096], [3.735, 3.15, 22.852], [6.765, 8.331, 19.533], [7.055, 8.388, 17.313], [8.935, 8.396, 24.807], [1.306, 8.426, 19.551], [10.232, 3.145, 24.435], [2.321, 8.398, 23.334], [4.984, 3.146, 24.436], [6.456, 10.146, 23.044], [3.722, 3.537, 17.392], [5.143, 4.893, 20.914], [8.984, 6.644, 22.849], [9.278, 10.18, 20.78], [8.935, 1.398, 24.806], [10.232, 6.645, 24.434], [10.233, 10.144, 24.436], [7.569, 1.395, 23.331], [1.252, 4.839, 19.515], [4.88, 10.089, 15.751], [4.036, 3.154, 20.762], [7.888, 3.398, 19.182], [8.984, 10.144, 22.849], [3.686, 8.398, 24.81], [6.68, 5.011, 19.547], [0.196, 3.141, 19.247], [3.686, 4.902, 24.811], [2.32, 4.898, 23.335], [4.034, 6.735, 20.677], [5.448, 6.715, 19.039], [0.876, 4.896, 24.857], [3.686, 1.399, 24.809], [8.936, 4.897, 24.807], [1.207, 6.647, 23.046], [2.584, 8.434, 21.194], [8.986, 3.146, 22.848], [6.129, 8.395, 24.855], [1.899, 4.835, 17.469], [6.457, 3.145, 23.046], [10.391, 8.394, 21.021], [4.983, 10.145, 24.436], [1.294, 1.364, 19.478], [7.88, 8.343, 21.244], [6.128, 1.395, 24.857], [1.12, 1.63, 17.266], [1.206, 3.146, 23.047], [1.207, 10.148, 23.047], [7.57, 4.895, 23.331], [7.904, 1.398, 21.142], [2.319, 1.397, 23.335], [9.326, 6.631, 20.787], [2.6, 1.381, 21.134], [7.569, 8.396, 23.332], [4.041, 10.143, 20.633], [0.323, 6.61, 19.277], [5.075, 1.478, 20.525], [3.735, 10.147, 22.851], [4.983, 6.645, 24.435], [6.456, 6.645, 23.044], [3.735, 6.648, 22.851], [7.82, 4.91, 21.245], [2.723, 10.037, 19.079], [0.878, 8.396, 24.859], [10.411, 1.419, 20.985], [2.762, 3.076, 19.156], [9.191, 3.119, 20.738], [2.594, 4.95, 21.06], [10.342, 4.858, 21.028], [0.878, 1.395, 24.859], [5.258, 3.753, 18.582], [6.128, 4.894, 24.857], [4.141, 1.767, 16.834], [5.17, 8.399, 20.992], [4.924, 2.607, 14.405], [4.286, 8.442, 17.334], [0.845, 1.837, 15.539], [5.484, 1.266, 15.457], [8.041, 9.921, 19.239], [6.697, 0.644, 14.113], [2.29, 2.613, 14.945], [8.908, 5.55, 15.638], [8.846, 8.757, 14.926], [0.691, 0.25, 14.807], [5.337, 9.791, 18.954], [10.091, 6.437, 13.416], [3.73, 4.972, 15.827], [2.894, 7.107, 19.045], [9.766, 4.981, 14.321], [7.983, 6.595, 19.28], [1.266, 5.272, 14.862], [6.719, 1.914, 16.485], [3.528, 4.098, 13.435], [0.227, 10.168, 19.261], [0.772, 8.335, 14.639], [10.26, 8.455, 17.142], [6.762, 1.349, 18.81], [10.125, 3.088, 15.022], [8.66, 9.095, 16.644], [8.719, 0.313, 16.788]]}, "structure_after_r2SCAN": {"cell_angstrom": [10.5, 10.5, 30.0], "elements": "O Si O Si O O O O O O Si O Si O O O O Si O Si O O O Si O O Si O O O O Si Si Si O O Si O Si O O O O O O O Si Si Si O Si O Si Si O Si O O O O Si O Si Si O O O O O O Si O O Hf O O Hf Hf Hf Hf O Hf O O Hf O Hf Hf Hf Hf O Hf O O O Hf O O Hf Hf O O O O O O O O O O O Hf Hf O O O O O Hf O Hf Hf O Hf Hf O O O Hf O O O O O O O Hf O O O O O O O O La Mo Mo O O O O O O O O O O Mo O O O La O La O La O Mo O", "tags": "01110011101001001010010001100110000011100011000111010000011110111111101121121222211212222111122112211222212212121121222121121112222112111112121111111111111111111111111111", "positions_angstrom": [[3.092, 1.121, 7.507], [0.942, 9.151, 10.227], [5.243, 5.972, 9.786], [6.13, 8.998, 10.92], [2.183, 6.984, 5.716], [3.866, 6.94, 7.756], [0.122, 3.893, 9.199], [1.812, 10.035, 9.209], [3.427, 2.334, 12.007], [9.058, 6.115, 8.425], [3.329, 8.14, 11.849], [5.565, 9.463, 7.349], [1.804, 0.98, 8.473], [0.194, 6.076, 10.457], [3.583, 2.873, 5.693], [0.832, 9.074, 6.354], [9.448, 1.717, 10.122], [8.568, 6.41, 6.915], [1.95, 2.035, 9.7], [7.041, 9.083, 7.91], [3.903, 4.361, 7.99], [10.158, 8.428, 9.503], [1.005, 6.893, 8.028], [4.42, 4.039, 6.476], [9.868, 6.897, 6.025], [6.542, 7.548, 11.582], [7.224, 0.979, 12.566], [9.535, 0.22, 5.346], [8.294, 2.97, 7.976], [0.771, 1.781, 12.099], [4.501, 8.979, 11.036], [8.001, 0.454, 5.879], [0.483, 0.132, 6.081], [3.167, 1.306, 5.902], [6.786, 10.088, 5.141], [8.024, 4.979, 6.292], [1.15, 4.822, 10.131], [6.183, 4.951, 12.021], [7.518, 3.946, 11.918], [7.524, 7.674, 7.157], [7.779, 2.079, 5.7], [0.487, 0.898, 7.528], [6.846, 8.907, 9.472], [2.695, 7.698, 16.137], [7.997, 10.326, 7.408], [5.934, 3.531, 6.682], [3.774, 6.914, 6.112], [9.14, 3.167, 9.393], [2.025, 2.417, 11.298], [2.018, 8.115, 10.86], [7.532, 3.424, 6.624], [4.083, 6.604, 12.024], [3.947, 5.738, 8.863], [5.308, 9.598, 5.752], [4.627, 8.132, 5.4], [0.841, 7.464, 6.504], [4.285, 0.281, 5.334], [8.224, 4.029, 10.449], [6.714, 10.339, 11.542], [0.13, 10.015, 11.319], [10.002, 0.997, 11.499], [4.343, 5.45, 5.648], [10.295, 6.879, 9.125], [5.559, 6.291, 11.349], [8.557, 4.339, 13.089], [2.817, 8.595, 13.266], [1.584, 4.021, 11.46], [2.575, 5.473, 9.687], [8.844, 0.92, 12.602], [1.712, 0.873, 5.27], [2.434, 6.106, 16.077], [6.858, 2.479, 12.054], [4.084, 3.829, 22.844], [7.137, 9.064, 19.447], [7.514, 9.2, 17.248], [9.284, 9.075, 24.799], [1.636, 9.093, 19.65], [10.581, 3.824, 24.427], [2.67, 9.076, 23.326], [5.333, 3.824, 24.429], [6.805, 10.824, 23.037], [4.076, 4.067, 17.346], [5.477, 5.508, 20.752], [9.333, 7.323, 22.841], [9.581, 10.87, 20.758], [9.284, 2.077, 24.799], [10.581, 7.324, 24.427], [10.582, 10.823, 24.428], [7.918, 2.074, 23.323], [1.601, 5.496, 19.534], [4.6, 10.482, 15.66], [4.34, 3.795, 20.82], [8.237, 4.066, 19.145], [9.333, 10.823, 22.842], [4.035, 9.077, 24.802], [7.048, 5.7, 19.436], [0.569, 3.791, 19.244], [4.035, 5.581, 24.803], [2.669, 5.577, 23.327], [4.416, 7.395, 20.678], [5.796, 7.439, 18.975], [1.225, 5.574, 24.849], [4.035, 2.078, 24.802], [9.285, 5.576, 24.8], [1.556, 7.326, 23.038], [2.959, 9.086, 21.216], [9.335, 3.825, 22.841], [6.478, 9.074, 24.847], [2.287, 5.416, 17.545], [6.806, 3.824, 23.038], [10.72, 9.067, 21.073], [5.332, 10.824, 24.428], [1.646, 1.995, 19.482], [8.216, 9.059, 21.189], [6.477, 2.074, 24.85], [1.596, 2.134, 17.307], [1.556, 3.825, 23.04], [1.556, 10.826, 23.039], [7.919, 5.574, 23.324], [8.237, 2.084, 21.133], [2.668, 2.076, 23.328], [9.647, 7.297, 20.772], [2.942, 2.058, 21.152], [7.918, 9.075, 23.324], [4.409, 10.798, 20.626], [0.672, 7.285, 19.304], [5.41, 2.162, 20.489], [4.084, 10.826, 22.844], [5.332, 7.324, 24.427], [6.805, 7.324, 23.037], [4.084, 7.327, 22.843], [8.14, 5.611, 21.202], [3.036, 10.695, 19.146], [1.227, 9.075, 24.851], [10.748, 2.074, 20.971], [3.186, 3.7, 19.157], [9.527, 3.776, 20.715], [2.942, 5.608, 21.076], [10.667, 5.521, 21.015], [1.227, 2.074, 24.851], [5.723, 4.57, 18.21], [6.477, 5.573, 24.849], [4.672, 2.256, 17.008], [5.535, 9.058, 20.971], [5.276, 2.96, 14.549], [4.498, 8.885, 17.377], [0.992, 2.047, 15.63], [5.607, 1.433, 15.475], [8.365, 10.703, 19.167], [6.528, 0.681, 13.96], [2.363, 2.857, 14.859], [8.751, 5.708, 15.6], [9.118, 9.43, 14.838], [1.151, 0.444, 14.944], [5.635, 10.43, 18.92], [10.069, 6.602, 13.418], [3.794, 5.265, 15.621], [3.226, 7.762, 19.083], [9.757, 5.167, 14.372], [8.334, 7.295, 19.229], [1.183, 5.819, 15.081], [7.093, 1.428, 16.414], [3.74, 4.124, 13.381], [0.546, 10.795, 19.255], [0.932, 8.477, 14.589], [10.51, 8.954, 17.002], [6.994, 2.078, 18.728], [10.312, 3.392, 15.007], [9.088, 9.882, 16.527], [9.658, 1.08, 16.564]]}, "run_times": ["melt and quench of 2 cells with the learned potential PET-MAD, 64 runs (170 atoms): 2,538 to 6,444 s each on 4 vCPUs (AMD EPYC, Intel Xeon).", "r²SCAN relaxation, 128 runs (170 atoms): 143 to 1,009 s each on 16 vCPUs (AMD EPYC, Intel Xeon).", "HSE06 single point, 4 runs (170 atoms): 505 to 1,265 s each on 16 vCPUs (AMD EPYC, Intel Xeon)."]}